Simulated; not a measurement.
{"formula": "CoRuS2", "space_group": "P-4m2", "property": "optical response and colour of a metal", "method": {"name": "r²SCAN+rVV10", "program": "dft", "known_error": "In our tests on 21 metals, its reflectance near 633 nm missed the measured one by 4 percentage points in the median, but by 19 to 28 in copper, TiN and AuAl₂, and in an earlier test by 38 in VN."}, "notes": ["The spectrum is that of independent particles, without local fields or spin–orbit coupling. The free electrons' damping isn't calculated, but taken as 0.1 eV. The transitions between bands are smeared by 0.1 eV, and their lifetimes, which would smooth peaks and dips, are left out.", "A reflectance is a flat surface's at normal incidence, and the colour is that of its mirror reflection in daylight. They and ε are means over polarisations. The film is free-standing and has that mean ε, and the sunlight is AM1.5G. The sphere is far smaller than the wavelength, and a value for a range is a mean over photon energy.", "Local fields would change ε most for light polarised perpendicular to its layers.", "The lowest plasmon is taken as the first energy at which ε₁ rises through zero with an ε₂ under 2, or under 5 if that zero is sharp. The strongest peak of energy loss can lie far higher. Over 8 eV ε₁ often grazes zero, so the plasmon can be many eV wide, and another zero could have counted. Its energy hasn't been tested against measurement.", "The remaining notes are on the crystal's structure and ground state.", "r²SCAN puts the magnetic metals Cr, Fe and Co too low in energy beside many of their compounds, so this crystal's energy above the hull may be too high."], "structure": {"cell": {"a": 3.681, "c": 4.961}, "sites": [["Co", "1a", 0, 0, 0], ["Ru", "1b", 0.5, 0.5, 0], ["S", "2g", 0, 0.5, 0.2556]], "relaxed_in": "r²SCAN+rVV10", "starting_structure": "a calculated one from the Alexandria database"}, "values": {"unscreened_plasma_energy_of_free_electrons_eV": 3.58, "least_unscreened_plasma_energy_over_polarisations_eV": 1.2, "polarisation_of_plasmon_and_onset": "across c", "lowest_plasmon_eV": 21.98, "interband_onset_eV": null, "reflectance_percent": {"450 nm": 45, "550 nm": 49, "633 nm": 47, "650 nm": 47}, "permittivity_at_633_nm": {"ε1": 7.6, "ε2": 19}, "interband_ε2": {"0.5 eV": 5.9, "0.75 eV": 3.5, "1 eV": 15, "1.25 eV": 15, "1.5 eV": 14, "2 eV": 19, "3 eV": 13, "5 eV": 2.0}, "colour_CIELAB": {"L*": 75, "a*": -2, "b*": 4, "C*": 5}, "sunlight_absorbed_by_an_opaque_piece_percent": 56, "daylight_through_a_10_nm_film_percent": 24, "width_of_hyperbolic_range_eV": 0.91, "absorption_of_a_small_sphere_in_water_um2_per_um3": {"400 to 700 nm": 13, "700 to 1350 nm": 3.9}, "mean_interband_ε2_from_800_to_2500_nm": 11}, "ground_state": {"method": "r²SCAN+rVV10", "program": "dft", "energy_above_hull_meV_per_atom": 189, "magnetic_order": "none"}, "notes_on_the_results": {"notes": ["The free electrons' plasma energy is 3.58 eV (4.3 across c and 1.2 along c). The plasmon is given for light polarised across c, where the crystal conducts best. That polarisation's ε₁ first rises through zero at 0.75 eV, but with an ε₂ of 8.5 that is too damped to count as a plasmon. The lowest zero that is sharp, or has little loss, is the plasmon at 21.98 eV.", "Up to 8 eV, the mean ε₂ of the transitions between bands has local peaks of 19 at 1.9 eV and 7.8 at 6.9 eV. For light polarised across c, the ε₂ of the transitions between bands is already over 1 at 0.3 eV, the lowest energy that is looked at, so no onset is given. A clear window, in which it stays under 1 just above the plasmon, is looked for only where the plasmon lies under 5 eV.", "At 633 nm, by axis, ε is 6.3 + 26i across c and 10 + 5.3i along c. Depending on the polarisation, it reflects 55% across c and 31% along c, a contrast of 24 points.", "Between 0.5 and 5 eV, a small sphere of it in water absorbs with its most prominent peak at 4.61 eV, where its cross-section for each volume is 134 μm² per μm³ and ε is −3.3 + 2.4i for the polarisation that absorbs most. The sphere's plasmon needs ε₁ near −3.5 and a small ε₂.", "From 3.80 eV to 4.71 eV the crystal is hyperbolic: ε₁ is negative for one polarisation and positive for another, and in both larger in size than ε₂. The loss matters least at 4.28 eV, where ε is −6.5 + 3.4i across c and 5.3 + 0.71i along c. Its lower end is set by the negative ε₁, and just beyond it ε is −12 + 12i across c. Its upper end is set by the negative ε₁, and just beyond it ε is −2.4 + 2.4i across c."]}, "run_times": {"this_property": ["r²SCAN+rVV10 single point with independent-particle optics (4 atoms, 864 k-points, 55 bands, k·p interpolation between the k-points): 32 s on 4 vCPUs (AMD EPYC)."]}}